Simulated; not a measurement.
{"series": "Capture at the levels of Al_Si–C_N in β-Si₃N₄", "what_changes": "the charge", "about": "These values are gathered from the members' own records, and the series may have further members that aren't given here. A pair of members is compared in the methods that have both. The methods disagree on it if two put it in opposite orders, each by more than any stated margin, and it's otherwise too close to tell if one is within that margin. Signs are counted likewise. A percentage is null where the mean size is within the margin. Agreement between methods doesn't show that they're right.", "quantities": [{"quantity": "the level above the valence band, in eV", "methods_and_checks": ["DFT, in supercells of 120 to 224 sites, with the screened hybrid HSE06, r²SCAN with 1/ε∞ of exact exchange (DD-r²SCAN), the middle-range hybrid HISS and plain r²SCAN. Each has its own band edges and its own curves, along the line between the two charges' minima. A small v is a vacancy. HSE06's levels passed their lab check, missing 55 measured ones, mostly in Si, Ge and GaN, by 0.13 eV on average (10% of the gap), while HISS's and r²SCAN's failed it. HSE06's differences within a host missed by 0.14 eV, nearly their own mean size, its only three in oxides were about 0.4 eV too shallow, and no gate oxide or silicon nitride was checked."], "members": [{"member": "(+1/0)", "note": "It lies on site 1 of N's 2 kinds (3 Si at a mean 1.73 Å in the crystal). It's outside the gap in r²SCAN.", "HSE06": 0.23, "DD-r²SCAN": 0.8, "HISS": 0.69, "r²SCAN": -0.28}, {"member": "(0/-1)", "note": "It lies on site 1 of N's 2 kinds (3 Si at a mean 1.73 Å in the crystal). Its own record has further notes.", "HSE06": 1.94, "DD-r²SCAN": 2.18, "HISS": 2.23, "r²SCAN": 1.12}, {"member": "(-1/-2)", "note": "It lies on site 2 of N's 2 kinds (3 Si at a mean 1.74 Å in the crystal). Its own record has further notes.", "HSE06": 2.97, "DD-r²SCAN": 3.63, "HISS": 3.6, "r²SCAN": 2.39}], "agreement": {"margin": 0.03, "all methods": {"on_each_pair's_order": {"agree": 3, "disagree": 0}}, "DD-r²SCAN against HSE06": {"on_each_member's_sign": {"agree": 3, "disagree": 0}, "on_each_pair's_order": {"agree": 3, "disagree": 0}, "mean_difference": 0.49, "mean_absolute_difference_as_percent_of_the_mean_size": 28.6, "mean_absolute_difference_in_changes_between_members_as_percent_of_their_mean_size": 15.3}, "HISS against HSE06": {"on_each_member's_sign": {"agree": 3, "disagree": 0}, "on_each_pair's_order": {"agree": 3, "disagree": 0}, "mean_difference": 0.46, "mean_absolute_difference_as_percent_of_the_mean_size": 26.8, "mean_absolute_difference_in_changes_between_members_as_percent_of_their_mean_size": 12.4}, "r²SCAN against HSE06": {"on_each_pair's_order": {"agree": 3, "disagree": 0}, "mean_difference": -0.637, "mean_absolute_difference_as_percent_of_the_mean_size": 37.2, "mean_absolute_difference_in_changes_between_members_as_percent_of_their_mean_size": 11.3}}}, {"quantity": "the mean of the two charges' relaxation energies, in eV", "methods_and_checks": ["DFT, in supercells of 120 to 224 sites, with the screened hybrid HSE06, r²SCAN with 1/ε∞ of exact exchange (DD-r²SCAN), the middle-range hybrid HISS and plain r²SCAN. Each has its own band edges and its own curves, along the line between the two charges' minima. A small v is a vacancy. These missed their lab check: 20 in HSE06, mostly in GaN, were too large by 0.17 eV on average (53% of their mean), as an offset and not a factor, though changes within a host were good to 28%."], "members": [{"member": "(+1/0)", "note": "It lies on site 1 of N's 2 kinds (3 Si at a mean 1.73 Å in the crystal). HSE06's, DD-r²SCAN's and r²SCAN's rest on an extended curve.", "HSE06": 0.95, "HISS": 1.17}, {"member": "(0/-1)", "note": "It lies on site 1 of N's 2 kinds (3 Si at a mean 1.73 Å in the crystal). Its own record has further notes.", "HSE06": 2.33, "DD-r²SCAN": 2.43, "HISS": 2.58, "r²SCAN": 2.1}, {"member": "(-1/-2)", "note": "It lies on site 2 of N's 2 kinds (3 Si at a mean 1.74 Å in the crystal). Its own record has further notes.", "HSE06": 0.8, "DD-r²SCAN": 0.83, "HISS": 0.85, "r²SCAN": 0.77}]}, {"quantity": "the classical barrier to capturing an electron, in eV, where the level is in the gap and the curves give one under 2.5", "methods_and_checks": ["DFT, in supercells of 120 to 224 sites, with the screened hybrid HSE06, r²SCAN with 1/ε∞ of exact exchange (DD-r²SCAN), the middle-range hybrid HISS and plain r²SCAN. Each has its own band edges and its own curves, along the line between the two charges' minima. A small v is a vacancy. These missed their lab check: half of 16 in HSE06 were 0.12 to 2.3 eV where the measured activation energy is under 0.09, so a high one doesn't show that the real capture is slow."], "members": [{"member": "(+1/0)", "note": "It lies on site 1 of N's 2 kinds (3 Si at a mean 1.73 Å in the crystal). HSE06's is over 2.5."}, {"member": "(0/-1)", "note": "It lies on site 1 of N's 2 kinds (3 Si at a mean 1.73 Å in the crystal). Its own record has further notes. r²SCAN's rests on an extended curve.", "HSE06": 0.06, "HISS": 0.08, "r²SCAN": 0.05}, {"member": "(-1/-2)", "note": "It lies on site 2 of N's 2 kinds (3 Si at a mean 1.74 Å in the crystal). Its own record has further notes."}]}, {"quantity": "the classical barrier to capturing a hole, in eV, where the level is in the gap and the curves give one under 2.5", "methods_and_checks": ["DFT, in supercells of 120 to 224 sites, with the screened hybrid HSE06, r²SCAN with 1/ε∞ of exact exchange (DD-r²SCAN), the middle-range hybrid HISS and plain r²SCAN. Each has its own band edges and its own curves, along the line between the two charges' minima. A small v is a vacancy. These missed their lab check: half of 16 in HSE06 were 0.12 to 2.3 eV where the measured activation energy is under 0.09, so a high one doesn't show that the real capture is slow."], "members": [{"member": "(+1/0)", "note": "It lies on site 1 of N's 2 kinds (3 Si at a mean 1.73 Å in the crystal). DD-r²SCAN's rests on an extended curve.", "DD-r²SCAN": 0.01, "HISS": 0.04}, {"member": "(0/-1)", "note": "It lies on site 1 of N's 2 kinds (3 Si at a mean 1.73 Å in the crystal). Its own record has further notes. HSE06's is not found, as the level stops moving.", "r²SCAN": 0.04}, {"member": "(-1/-2)", "note": "It lies on site 2 of N's 2 kinds (3 Si at a mean 1.74 Å in the crystal). Its own record has further notes. HSE06's, HISS's and r²SCAN's rest on an extended curve."}]}]}